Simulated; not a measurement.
{"formula": "Ni7InAs2", "space_group": "I4/mmm", "property": "Bader charges", "method": {"name": "r²SCAN, with Bader's analysis of the density", "program": "our DFT code", "known_error": "In our tests on over 100 crystals, our DFT code's and VASP's mean charges of an element differed by 0.01 e in the median, and by about 0.3 e at most, in perchlorates, where our DFT code's match a calculation with all the electrons."}, "notes": ["Sites are numbered by element in the order of the structure's list, and are given only where an element's atoms differ by 0.05 e or more.", "A Bader charge is not an oxidation state: in a salt it's usually smaller, and in an alloy it also counts how the atoms share the space.", "Our own script averages the atoms' charges, and gives any maximum of the density on a bond between two like atoms of a non-metal or metalloid to those atoms.", "Electrons between the atoms, as in an electride, count as an atom's unless the density has a maximum there."], "values": {"mean_charges_e": {"Ni": 0.0, "In": 0.52, "As": -0.26}, "charges_of_unlike_sites_e": {"Ni1": -0.15, "Ni2": 0.16, "Ni3": -0.04}, "mean_basin_volumes_Å3": {"Ni": 12.1, "In": 14.5, "As": 15.1}}, "structure": {"cell": {"a": 3.738, "c": 18.533}, "sites": [["Ni", "2a", 0, 0, 0], ["Ni", "4d", 0, 0.5, 0.25], ["Ni", "8g", 0, 0.5, 0.0999], ["In", "2b", 0, 0, 0.5], ["As", "4e", 0, 0, 0.1726]], "relaxed_in": "r²SCAN", "starting_structure": "a calculated one from the Alexandria database"}, "ground_state": {"method": "r²SCAN", "program": "our DFT code", "energy_above_hull_meV_per_atom": 23, "magnetic_order": "none"}, "run_times": {"this_property": ["Our DFT code, r²SCAN single point with Bader charges (10 atoms, 675 k-points): 33 s on 4 vCPUs (AMD EPYC)."]}}